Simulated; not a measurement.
{"formula": "Nb2SiSe4", "space_group": "P2_1/c", "property": "surface energy and band edges", "of": {"face": "(0 0 1)", "termination": "2 Se, with Nb2Si at 1.70 Å beneath it as cut"}, "method": {"name": "r²SCAN+rVV10 on a slab, with HSE06 for the band edges that are marked so", "program": "dft", "known_error": "In our tests on ten faces, ionisation energies were on average 0.4 eV off in HSE06 and 0.8 in r²SCAN, and up to 1.1 and 1.7 too low (MgO), and seven faces' affinities 0.3 and 0.4 eV off on average, and up to 0.9 and 1.2; the surface energy is untested."}, "notes": ["Layers, chains or molecules can stay where the learned potential left them, with forces under the limit, so the outer atoms' moves are unsure.", "The cut breaks no bond between nearest neighbours.", "The slab is bare and stoichiometric. A learned potential (PET-OMat) chose its cut and starting positions, from which r²SCAN+rVV10 relaxed it, with its middle held. A reconstruction may have been missed."], "caution": "The crystal's structure or ground state is in some doubt; see the notes after the results.", "values": {"surface_energy_J_per_m2": 0.17, "cleavage_energy_meV_per_A2": 21.6, "ionisation_energy_eV": 4.78, "electron_affinity_eV": 4.54, "ionisation_energy_hse06_eV": 4.87, "electron_affinity_hse06_eV": 4.4, "gap_at_face_eV": 0.23, "tensile_surface_stress_averaged_over_directions_N_per_m": 0.1, "outer_atoms_move_out_from_slab_middle_A": {"Se": 0.0}}, "structure": {"cell": {"a": 5.992, "b": 7.701, "c": 13.725, "beta": 107.92}, "sites": [["Nb", "4e", 0.1473, 0.0366, 0.2497], ["Nb", "4e", 0.3527, 0.7115, 0.2501], ["Si", "4e", 0.2501, 0.126, 0.7504], ["Se", "4e", 0.0674, 0.2304, 0.8805], ["Se", "4e", 0.116, 0.7289, 0.8803], ["Se", "4e", 0.3839, 0.5225, 0.6193], ["Se", "4e", 0.4325, 0.0222, 0.6199]], "relaxed_in": "r²SCAN+rVV10", "starting_structure": "a guess, made by putting other elements into another crystal's structure, and relaxing or resizing it with learned potentials", "slab": {"atoms": 56, "thickness_A": 26.1, "surface_cell": {"a": 5.99, "b": 7.7, "gamma": 90.0}}}, "ground_state": {"method": "r²SCAN+rVV10", "program": "dft", "energy_above_hull_meV_per_atom": 0, "magnetic_order": "none"}, "notes_on_the_results": {"notes": ["The remaining notes are on the crystal's structure and ground state.", "In r²SCAN+rVV10, a gap as narrow as this crystal's is often half the real one, or less."]}, "run_times": {"this_property": ["The learned potential PET-OMat, first guess at the structure, which DFT may not use (28 atoms): 16 s on 4 vCPUs (Intel Xeon).", "The learned potential PET-OMat, screening and relaxations of candidate slabs (at most 128 atoms, 14 faces): 5.2 min on 16 vCPUs (AMD EPYC).", "r²SCAN+rVV10 relaxation in a fixed cell, 2 runs (12 k-points, cell with vacuum): 19 s (28 atoms, 4 steps) and 44 s (56 atoms, 2 steps) on 16 vCPUs (Intel Xeon).", "r²SCAN+rVV10 single point, 4 runs: from 11 s (28 atoms, 9 k-points, cell with vacuum) to 57 s (56 atoms, 20 k-points, cell with vacuum) on 16 vCPUs (Intel Xeon), summing to 1.8 min.", "r²SCAN+rVV10 single point with band energies, 3 runs: from 9 s (28 atoms, 36 k-points, bands at 1 k-point) to 2.5 min (56 atoms, 20 k-points, bands at 29 k-points, cell with vacuum) on 16 vCPUs (Intel Xeon), summing to 2.8 min.", "HSE06 single point with band energies, 2 runs (28 atoms, 30 k-points): 44 s (bands at 2 k-points) and 71 s (bands at 5 k-points) on 32 vCPUs (AMD EPYC).", "HSE06 single point (28 atoms, 30 k-points): 39 s on 32 vCPUs (AMD EPYC).", "HSE06 single point (28 atoms, 9 k-points, cell with vacuum): 2.0 min on 16 vCPUs (Intel Xeon).", "Together these used 4.8 vCPU-hours."]}}